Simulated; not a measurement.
{"formula": "Na3Sc3ZrTe8", "space_group": "R-3m", "property": "electric field gradients and quadrupole couplings", "method": {"name": "r²SCAN+rVV10", "program": "dft", "known_error": "In our tests on 74 crystals, 83 quadrupole couplings of various elements lay typically 10% from the measured ones, and within 25% four times in five, though small ones can be far off."}, "notes": ["The gradients are for atoms at rest. Vzz is the tensor's principal value of largest size. A coupling is the size of eQVzz/h, for the isotope's tabulated quadrupole moment Q (Stone, IAEA, INDC(NDS)-0833, 2021). A site's number counts its element's sites in the structure's order.", "Spin–orbit coupling is left out, which can move the gradients at and beside Te. In our tests it moved some heavy elements' by next to nothing, and Bi's in Bi₂Se₃ by over half.", "The remaining notes are on the crystal's structure and ground state.", "The ground state's two gaps alone don't show whether spin–orbit coupling has inverted the bands.", "Without spin–orbit coupling, a narrow gap in r²SCAN+rVV10 of a compound of Sb, Te, Hg or Tl can be too wide as well as too narrow.", "With spin–orbit coupling a gap in r²SCAN+rVV10 is usually too narrow, unless the bands are inverted, so it needn't be nearer the real one than the gap without."], "values": {"sites": {"Na": {"Vzz_1e21_V_per_m2": -0.104, "asymmetry": 0.71, "Vzz_axis": "at 36° to its shortest bond (to Te)", "isotope": "23Na", "quadrupole_coupling_size_MHz": 0.263, "highest_NQR_line_MHz": 0.142}, "Sc": {"Vzz_1e21_V_per_m2": -0.7, "asymmetry": 0.45, "isotope": "45Sc", "quadrupole_coupling_size_MHz": 3.7, "highest_NQR_line_MHz": 0.777}, "Zr": {"Vzz_1e21_V_per_m2": -1.31, "asymmetry": 0.0, "isotope": "91Zr", "quadrupole_coupling_size_MHz": 5.57, "highest_NQR_line_MHz": 1.67}, "Te1": {"Vzz_1e21_V_per_m2": 0.29, "asymmetry": 0.0}, "Te2": {"Vzz_1e21_V_per_m2": 2.68, "asymmetry": 0.57}}}, "structure": {"cell": {"a": 8.33, "c": 22.375}, "sites": [["Na", "9d", 0.5, 0, 0.5], ["Sc", "9e", 0.5, 0, 0], ["Zr", "3a", 0, 0, 0], ["Te", "6c", 0, 0, 0.2588], ["Te", "18h", 0.1659, 0.8341, 0.5919]], "relaxed_in": "r²SCAN+rVV10", "starting_structure": "a calculated one from the Alexandria database"}, "ground_state": {"method": "r²SCAN+rVV10", "program": "dft", "energy_above_hull_meV_per_atom": 13, "magnetic_order": "none"}, "run_times": {"this_property": ["r²SCAN+rVV10 single point with electric field gradients (15 atoms, 108 k-points): 57 s on 4 vCPUs (Intel Xeon)."]}}